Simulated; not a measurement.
{"formula": "ZrCuZn5", "space_group": "P4/mmm", "property": "orbital make-up of the electronic states", "method": {"name": "r²SCAN, with Löwdin's projections of the states", "program": "our DFT code", "known_error": "In our tests on 61 crystals, our DFT code and VASP agreed within 0.05 eV on a centre and 1 point on a share nine times in ten, but another choice of orbitals often changes a share by 10 to 60% of itself, and typically moves a centre by 0.1 eV, or by 0.3 for an early metal's d and 0.7 for a metal's p."}, "notes": ["Our DFT code projects the states on free atoms' orbitals, made orthogonal by Löwdin's method, and our own script averages over energy, so counts and shares are approximate.", "A shell's centre is the mean energy of the middle 80% of its filled states, over all its element's atoms, and its marks are the means around their 10% and 90% points. Its count includes its share of the bonds, so a formally empty shell has one too.", "In our tests against measurement (in arXiv:1505.05245 and arXiv:2007.11150), r²SCAN put the d states of Zn and Cd 1.6 to 3.2 eV too high.", "Energies are from the Fermi level, and states are counted down to −12 eV, or −17 for Zr 4d and Zn 3d. A shell may have gaps between its marks, so its centre is a mean and needn't be a level. Weight in a distant band can pull a mark far out, and the centre too.", "Densities of states are of both spins, and are converged to about 5%, except beside narrow peaks and in dips. Those at the Fermi level are averaged over about 0.1 eV, so beside a steep edge they take in its tail."], "caution": "Some of these results are doubtful; see the notes after them.", "structure": {"cell": {"a": 4.132, "c": 6.466}, "sites": [["Zr", "1a", 0, 0, 0], ["Cu", "1b", 0, 0, 0.5], ["Zn", "1c", 0.5, 0.5, 0], ["Zn", "4i", 0, 0.5, 0.2956]], "relaxed_in": "r²SCAN", "starting_structure": "a calculated one from the Alexandria database"}, "values": {"filled_shells": {"Zr 4d": {"electrons_per_atom": 4.1, "centre_eV": -1.79, "lower_mark_eV": -5.8, "upper_mark_eV": -0.3}, "Cu 3d": {"electrons_per_atom": 9.8, "centre_eV": -3.47, "lower_mark_eV": -4.5, "upper_mark_eV": -2.8}, "Zn 3d": {"electrons_per_atom": 10.0, "centre_eV": -7.22, "lower_mark_eV": -7.6, "upper_mark_eV": -6.8}}, "states_at_the_fermi_level_per_eV_per_atom": 0.41, "mean_states_per_eV_per_atom_in_ranges_from_the_fermi_level": {"−1.5 to 0 eV": 0.47, "−0.3 to 0 eV": 0.41, "0 to 0.3 eV": 0.38, "0 to 1.5 eV": 0.26}, "shares_at_the_fermi_level_percent": {"Zr 4d": 45, "Cu 3d": 3, "Zn 3d": 2, "the rest": 50}, "states_at_the_fermi_level_per_eV_per_atom_of_its_element": {"Zr 4d": 1.3, "Cu 3d": 0.079, "Zn 3d": 0.011}}, "ground_state": {"method": "r²SCAN", "program": "our DFT code", "energy_above_hull_meV_per_atom": 40, "magnetic_order": "none"}, "notes_on_the_results": {"notes": ["Within 1.5 eV of the Fermi level the density of states, per eV and atom and averaged over about 0.1 eV, is highest (0.58) at −0.45 eV. It stays above half of that from −2.43 to +0.68 eV, which reaches beyond those 1.5 eV. Within 1.5 eV of the Fermi level it is lowest (0.15) at +1.15 eV.", "The rest of the states lies in shells that aren't named, such as most elements' outer s, or in no orbital, as between the atoms. At the Fermi level it is so large that the named shells are a poor description. Most metals' empty p shells aren't projected on, so their neighbours' counts and shares take in part of that weight."]}, "run_times": {"this_property": ["Our DFT code, r²SCAN single point with density of states (7 atoms, 486 k-points, 2,560-point k-mesh for the density of states): 41 s on 4 vCPUs (AMD EPYC)."]}}